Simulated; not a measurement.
{"formula": "AlSe", "space_group": "C2/m", "property": "lattice thermal conductivity", "of": {"temperature_K": 300}, "method": {"name": "the phonons' Boltzmann equation with three-phonon, four-phonon and isotope scattering, and wave-like tunnelling between branches, on forces from r²SCAN+rVV10", "program": "The DFT code, phono3py 4.13 and FourPhonon 1.3, with our own scripts for the force constants", "known_error": "In our test of r²SCAN+rVV10 near 300 K on 14 crystals of layers or chains, and none of molecules, it was typically a factor of 1.4 from the measured value, and mostly too high."}, "notes": ["The conductivity is a mean over directions, for the perfect lattice as it is at 0 K, whether or not that survives to this temperature.", "The force constants were fitted to the forces in 118 randomly displaced supercells, with Born charges found by perturbation theory with r²SCAN.", "Across weak bonds the value is the least sure: in three layered crystals, other random supercells moved it by 11 to 24%, and the ratio of the best direction to the worst by up to 37%.", "The strongest bonds set the cubic forces' share, which says little of a loosely held atom.", "The carriers' medians are weighted by the heat that each mode carries, and that of the free path needn't be the product of the other two. These medians follow whichever modes still carry the heat, so more scattering can raise them.", "The carriers' speed along a direction is only its part that way, and the figures that name no direction are of the mean.", "Branches are counted from the lowest at each wavevector.", "The phonons' mesh has 714 wavevectors, and a listed mode's share of the heat is that of all its equivalent wavevectors together. The modes nearest Γ also stand for the longer waves that the mesh misses, so their shares, and those of the lowest frequencies, depend on the mesh.", "Tunnelling between branches is in the conductivity, and is left out of the shares of the heat and of the medians.", "The grains' walls are taken to scatter every phonon. The values by axis within one grain include tunnelling.", "An element's sites are numbered in the order in which the structure lists them.", "Wavevectors q are in the reciprocal axes of the conventional cell.", "The remaining notes are on the crystal's structure and ground state.", "The gap in r²SCAN+rVV10 is typically 20 to 30% too narrow, by our tests."], "caution": "Some of these results are doubtful; see the notes after them.", "values": {"conductivity_W_per_m_K": 7.2, "conductivity_by_axis_W_per_m_K": {"a": 2.2, "b": 15, "c": 2.9}, "principal_conductivities_W_per_m_K": [1.1, 5.0, 15], "isotopically_pure_conductivity_W_per_m_K": 7.6, "conductivity_in_100_nm_grains_W_per_m_K": 4.5, "conductivity_by_axis_within_one_100_nm_grain_W_per_m_K": {"a": 1.2, "b": 9.9, "c": 1.7}, "frequency_below_which_heat_is_carried_in_100_nm_grains_cm-1": {"50%": 69, "90%": 123}, "percent_of_heat_by_the_lowest_three_branches_in_100_nm_grains": 46, "lattice_thermal_diffusivity_mm2_per_s": 4.9, "isochoric_heat_capacity_MJ_per_m3_K": 1.47, "heat_carriers": {"median_free_path_nm": 43, "median_speed_km_per_s": 2.0, "median_lifetime_ps": 18, "percent_of_heat_capacity_that_carries_half_the_heat": 3.1}, "heat_carriers_along_the_best_direction": {"median_speed_km_per_s": 1.8, "median_lifetime_ps": 17, "percent_of_heat_capacity_that_carries_half_the_heat": 3.0}, "heat_carriers_along_the_worst_direction": {"median_speed_km_per_s": 0.93, "median_lifetime_ps": 36, "percent_of_heat_capacity_that_carries_half_the_heat": 0.31}, "frequency_below_which_heat_is_carried_cm-1": {"50%": 55, "90%": 112}, "percent_of_heat_by_frequency_cm-1": {"0 to 20": 11, "20 to 40": 26, "40 to 60": 16, "60 to 80": 18, "80 to 100": 13, "100 to 120": 8, "120 to 140": 4, "over 140": 4}, "percent_of_heat_by_branch": {"1": 18, "2": 20, "3": 20, "4": 6, "5": 7, "6": 6, "7 to 36": 24}, "modes_that_carry_the_most_heat": [{"branch": 2, "at": "q = (0, 0, 1/7)", "equivalent_wavevectors": 2, "frequency_cm-1": 10, "speed_km_per_s": 2.3, "lifetime_ps": 560, "percent_of_heat": 2.9}, {"branch": 3, "at": "q = (0, 1/17, 1/7)", "equivalent_wavevectors": 4, "frequency_cm-1": 30, "speed_km_per_s": 4.4, "lifetime_ps": 80, "percent_of_heat": 2.8}, {"branch": 3, "at": "q = (0, 1/17, 0)", "equivalent_wavevectors": 2, "frequency_cm-1": 26, "speed_km_per_s": 4.8, "lifetime_ps": 84, "percent_of_heat": 2.1}, {"branch": 3, "at": "q = (1/3, 1/17, −1/7)", "equivalent_wavevectors": 4, "frequency_cm-1": 30, "speed_km_per_s": 4.3, "lifetime_ps": 45, "percent_of_heat": 1.7}, {"branch": 3, "at": "q = (1/3, 1/17, 0)", "equivalent_wavevectors": 4, "frequency_cm-1": 35, "speed_km_per_s": 4.1, "lifetime_ps": 33, "percent_of_heat": 1.2}, {"branch": 2, "at": "q = (0, 1/17, 0)", "equivalent_wavevectors": 2, "frequency_cm-1": 14, "speed_km_per_s": 2.8, "lifetime_ps": 140, "percent_of_heat": 1.2}, {"branch": 3, "at": "q = (0, 0, 1/7)", "equivalent_wavevectors": 2, "frequency_cm-1": 22, "speed_km_per_s": 4.3, "lifetime_ps": 54, "percent_of_heat": 0.9}, {"branch": 2, "at": "q = (1/3, 1/17, −1/7)", "equivalent_wavevectors": 4, "frequency_cm-1": 19, "speed_km_per_s": 2.1, "lifetime_ps": 78, "percent_of_heat": 0.7}], "heat_capacity_weighted_anharmonic_linewidth_percent_of_frequency": 0.82, "cubic_forces_at_classical_thermal_displacements_percent_of_harmonic": 17, "four_phonon_percent_of_heat_carrying_phonons_scattering": 7, "tunnelling_percent_of_conductivity": 1}, "structure": {"cell": {"a": 16.865, "b": 3.759, "c": 9.94, "beta": 106.15}, "sites": [["Al", "4i", 0.0703, 0, 0.0925], ["Al", "4i", 0.2467, 0, 0.6993], ["Al", "4i", 0.3567, 0, 0.5701], ["Se", "4i", 0.0515, 0, 0.3307], ["Se", "4i", 0.3485, 0, 0.3206], ["Se", "4i", 0.3411, 0, 0.9363]], "relaxed_in": "r²SCAN+rVV10", "starting_structure": "a calculated one from the Alexandria database"}, "ground_state": {"method": "r²SCAN+rVV10", "program": "dft", "energy_above_hull_meV_per_atom": 33, "magnetic_order": "none"}, "notes_on_the_results": {"notes": ["The direction of the lowest principal value lies 32° from a.", "The conductivity would be 10% higher without four-phonon scattering, and 14% lower in the relaxation-time approximation.", "Our own correction for the longest sound waves, which phono3py's mesh samples poorly, gives 8% of the conductivity.", "By the fitted force constants, the lowest optical mode at Γ is 53 cm⁻¹, moving the atoms mostly along a, with 76% of its kinetic energy on Se (46% on Se1 and 18% on Se2) and 24% on Al (12% on Al3); and the lowest mode of the waves that double the cell, at q = (0, 0, 1/2), is 10 cm⁻¹, with 80% of its kinetic energy on Se (39% on Se3 and 23% on Se1) and 20% on Al (15% on Al1). Under 40 cm⁻¹ the fit can be off by tens of cm⁻¹, and can hide a weak instability. A mode can be low because its atoms are heavy, so these shares needn't show which atom is held most loosely.", "In its harmonic spectrum, by frozen waves, a mode at Γ or on the zone's boundary is too soft, beside the calculation's noise, to be sure of its frequency or that it's real.", "The remaining notes are on the crystal's structure and ground state.", "Another structure of this formula, one built by analogy with a form of GaSe, in space group R3m, lies 21 meV per atom below the crystal."]}, "run_times": {"this_property": ["Drawing of randomly displaced supercells: 3 s on 4 vCPUs (Intel Xeon).", "r²SCAN+rVV10 single point, 122 runs: from 6 s (60 atoms, 4 k-points) to 82 s (60 atoms, 18 k-points) on 16 vCPUs, summing to 39 min.", "r²SCAN DFPT permittivity and Born charges with their ground state (12 atoms, 60 k-points, further k-points of its own for the field's response): 55 s on 16 vCPUs (Intel Xeon).", "phono3py and FourPhonon, phonon Boltzmann transport with three-phonon scattering and randomly sampled four-phonon processes, after a fit of force constants to given forces (12 atoms, 714 three-phonon q-points): 6.3 min on 16 vCPUs (AMD EPYC).", "Together these used 12 vCPU-hours."]}}